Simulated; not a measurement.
{"formula": "Ba2Cu5Zn12", "space_group": "R-3m", "property": "Bader charges", "method": {"name": "r²SCAN, with Bader's analysis of the density", "program": "our DFT code", "known_error": "In our tests on over 100 crystals, our DFT code's and VASP's mean charges of an element differed by 0.01 e in the median, and by about 0.3 e at most, in perchlorates, where our DFT code's match a calculation with all the electrons."}, "notes": ["Sites are numbered by element in the order of the structure's list, and are given only where an element's atoms differ by 0.05 e or more.", "A Bader charge is not an oxidation state: in a salt it's usually smaller, and in an alloy it also counts how the atoms share the space.", "Our own script averages the atoms' charges, and gives any maximum of the density on a bond between two like atoms of a non-metal or metalloid to those atoms.", "Electrons between the atoms, as in an electride, count as an atom's unless the density has a maximum there."], "values": {"mean_charges_e": {"Ba": 1.08, "Cu": -0.23, "Zn": -0.08}, "charges_of_unlike_sites_e": {"Cu1": -0.14, "Cu2": -0.3}, "mean_basin_volumes_Å3": {"Ba": 24.8, "Cu": 14.0, "Zn": 16.1}}, "structure": {"cell": {"a": 9.201, "c": 12.818}, "sites": [["Ba", "6c", 0, 0, 0.3638], ["Cu", "6c", 0, 0, 0.0999], ["Cu", "9d", 0.5, 0, 0.5], ["Zn", "18f", 0.2785, 0, 0], ["Zn", "18h", 0.1458, 0.8542, 0.1846]], "relaxed_in": "r²SCAN", "starting_structure": "a calculated one from the Alexandria database"}, "ground_state": {"method": "r²SCAN", "program": "our DFT code", "energy_above_hull_meV_per_atom": 64, "magnetic_order": "none"}, "run_times": {"this_property": ["Our DFT code, r²SCAN single point with Bader charges (19 atoms, 400 k-points): 21 s on 16 vCPUs (AMD EPYC)."]}}